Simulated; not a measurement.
{"formula": "La2SnS5", "space_group": "Pbam", "property": "point defect", "of": {"defect": "Er on La's site"}, "method": {"name": "HSE06 supercell at one k-point, with the atoms held where r²SCAN left them after a search in PBEsol, and corrected for its size, with the 4f electrons of Er held in the core, as many as Er³⁺ has", "program": "VASP 6.6.1, with our DFT code for the band gap and the permittivities, and pydefect 0.10.1 for the correction", "known_error": "This sort of defect wasn't checked systematically, but donors' levels deeper than 0.1 eV were 0.3 eV from measured ones on average, and anion vacancies' 0.5 eV; any level at which the 4f shell of Er gains or loses an electron is missing, and so is any charge that needs one."}, "notes": ["Charges from +2 to −2 were calculated, in a supercell of 64 atoms whose images lie 11.3 Å apart. There, at one mean-value k-point, away from Γ, VASP relaxed 16 defect structures with PBEsol, and then, with r²SCAN, the best at each charge that the defect held. A relaxation stops, often at its first step in the second functional, once it is predicted to gain under 4 meV more in the first or 8 meV in the second, and that gain is counted. One that runs out of steps may have up to 50 meV left. The size correction (after Kumagai and Oba) uses a static permittivity of 22 to 27 by axis, from our DFT code's perturbation theory with r²SCAN. That functional gives this crystal a direct gap of only 0.31 eV, so the permittivity is a rough one, from a coarse k-mesh that avoids the points of high symmetry.", "VASP then ran HSE06 on one of the defect's structures and on the perfect cell, with the atoms held. Those are the states that were stable in r²SCAN or might become so, and the hybrid hasn't tested any other charge. The valence-band top is the perfect cell's highest level, moved by r²SCAN's step from its k-point to the true top, and the gap of 0.6 eV is HSE06's by our DFT code. These values leave out spin–orbit coupling, which hardly changes the ground state's gap.", "The 4f electrons of Er are held in the core, so any band edge, level or trapping that they would bring is left out.", "An electron that might trap itself beside it wasn't sought. Only the nearest neighbours are listed, so longer bonds may be left out."], "caution": "The crystal's structure or ground state is in some doubt; see the notes after the results.", "structure": {"cell": {"a": 7.978, "b": 11.352, "c": 4.024}, "sites": [["La", "4g", 0.0742, 0.3312, 0], ["Sn", "2b", 0, 0, 0.5], ["S", "2d", 0, 0.5, 0.5], ["S", "4g", 0.1867, 0.0697, 0], ["S", "4h", 0.1431, 0.7987, 0.5]], "relaxed_in": "r²SCAN", "starting_structure": "a calculated one from the Materials Project"}, "values": {"host_band_gap_eV": 0.59, "stable_charges": [0], "transition_levels": []}, "ground_state": {"method": "r²SCAN", "program": "our DFT code", "energy_above_hull_meV_per_atom": 0, "magnetic_order": "none"}, "notes_on_the_results": {"notes": ["The defect is neutral at every Fermi level, with no level found in the gap. No positive state was found to be stable in the gap. No negative state was found to be stable in the gap.", "Counting from the valence-band top, the study from r²SCAN's energies, in the same gap, has no level in the gap.", "At a charge of 0, it has 9 S at 2.74 to 3.46 Å, where La had 9 S at 2.84 to 3.31 Å.", "The remaining notes are on the crystal's structure and ground state.", "In r²SCAN, a gap as narrow as this crystal's is often half the real one, or less."]}, "run_times": {"this_property": ["Our DFT code, r²SCAN single point (16 atoms, 24 k-points): 13 s on 4 vCPUs (AMD EPYC).", "Our DFT code, HSE06 single point with band energies, 2 runs (16 atoms, 48 k-points): 2.0 min (bands at 1 k-point) and 2.6 min (bands at 4 k-points) on 32 vCPUs (AMD EPYC).", "Our DFT code, r²SCAN single point with band energies (16 atoms, 72 k-points, bands at 4 k-points): 24 s on 4 vCPUs (AMD EPYC).", "Our DFT code, r²SCAN DFPT permittivity and Born charges with their ground state (16 atoms, 30 k-points): 2.5 min on 16 vCPUs (AMD EPYC).", "Our DFT code, r²SCAN DFPT Γ-point phonons with their ground state (16 atoms, 30 k-points): 21 min on 16 vCPUs (AMD EPYC).", "pydefect, finite-size charge corrections, 14 runs: 2 to 3 s each on 4 vCPUs (AMD EPYC), summing to 37 s.", "Its runs, timed or not, include those on the perfect crystal, and the semilocal search for the defect's structures."]}}